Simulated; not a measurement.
{"formula": "Ca2InBi3", "space_group": "C2/c", "property": "relaxed structure and formation energy", "method": {"name": "r²SCAN+rVV10", "program": "dft"}, "notes": ["A learned potential took the relaxation's first steps, and DFT finished it. No distortion of lower symmetry was looked for, except any that an order of spins or orbitals brings, so the crystal may be unstable against one.", "The values with spin–orbit coupling rest on a further run, with no atom moved. All the others leave it out.", "The hull is built from a list of measured and predicted phases of these elements, in the same method. Most of those were relaxed by a learned potential and then loosely by DFT, which in a few left the potential's cell as it was.", "Without spin–orbit coupling, which lowers free atoms of Tl, Pb, Bi and Po, the cohesive energy is too high.", "The states at the Fermi level are averaged over about 0.1 eV.", "A label such as Bi1 counts that element's sites, in the structure's order.", "The formation energy is relative to fcc Ca, fcc In and rhombohedral Bi.", "Our list of phases has no other structure of this formula, so none was compared."], "structure": {"cell": {"a": 17.32, "b": 6.447, "c": 6.54, "beta": 99.84}, "sites": [["Ca", "8f", 0.158, 0.1374, 0.0681], ["In", "4e", 0, 0.4859, 0.25], ["Bi", "4e", 0, 0.9908, 0.25], ["Bi", "8f", 0.1804, 0.3695, 0.5783]], "relaxed_in": "r²SCAN+rVV10", "before_relaxation": {"source": "a calculated one from the Alexandria database", "space_group": "C2/c", "cell": {"a": 17.598, "b": 6.585, "c": 6.519, "beta": 99.59}, "sites": [["Ca", "8f", 0.1587, 0.1417, 0.069], ["In", "4e", 0, 0.4815, 0.25], ["Bi", "4e", 0, 0.9863, 0.25], ["Bi", "8f", 0.1795, 0.3643, 0.5787]]}}, "values": {"formation_energy_eV_per_atom": -0.564, "energy_above_hull_meV_per_atom": 116, "cohesive_energy_eV_per_atom": 3.02, "band_gap_eV": 0.0, "states_at_fermi_level_per_eV_per_atom": 0.43, "unenhanced_sommerfeld_coefficient_mJ_per_K2_per_mol_of_atoms": 1.02, "density_g_per_cm3": 7.59, "volume_Å3_per_atom": 29.98, "magnetic_order": "none", "formation_energy_with_spin_orbit_eV_per_atom": -0.57, "band_gap_with_spin_orbit_eV": 0.0, "states_at_fermi_level_with_spin_orbit_per_eV_per_atom": 0.45, "dimensions_of_bonding": 3, "is_polar": false, "nearest_neighbours_Å": {"Bi–Bi": 3.17, "In–Bi": 3.19, "Ca–Bi": 3.2}, "neighbours": {"Ca": "8 Bi at 3.20 to 3.62 Å, 3 Ca (2 at 3.72 and 1 at 3.75 Å) and 2 In at 3.88 and 3.97 Å", "In": "6 Bi at 3.19 to 3.62 Å, 2 In at 3.28 Å and 4 Ca (2 at 3.88 and 2 at 3.97 Å)", "Bi1": "2 In at 3.19 and 3.26 Å, 4 Ca (2 at 3.25 and 2 at 3.30 Å) and 2 Bi at 3.27 Å", "Bi2": "3 Bi (1 at 3.17 and 2 at 3.68 Å), 6 Ca at 3.20 to 3.62 Å and 2 In at 3.56 and 3.62 Å"}, "lowest_mixture_of_other_formulas": [{"formula": "Ca5In2Bi6", "space_group": "Pbam", "share_of_atoms": 0.867, "formation_energy_eV_per_atom": -0.781, "structure_is_by_analogy": true}, {"formula": "InBi", "space_group": "F-43m", "share_of_atoms": 0.067, "formation_energy_eV_per_atom": -0.04, "structure_is_from": "the Materials Project"}, {"formula": "Bi", "share_of_atoms": 0.067}], "energy_above_that_mixture_meV_per_atom": 116}, "notes_on_the_results": {"notes": ["The InBi in the mixture lies 13 meV per atom below a measured form, which is in space group P4/nmm (COD 9008957).", "No moments survive from a start with parallel spins."], "on_the_method": {"known_error": "On compounds with a large volume per atom in our tests, it missed measured formation enthalpies by 0.06 eV per atom and volumes by 1.7% on average. Its competing phases and elements may have used any of our builds. Put on one zero, their energies agreed within 0.13 meV per atom in nine of ten, but about one magnetic run in fifty ended in another state."}}, "run_times": {"relaxation_and_ground_state": ["The learned potential PET-MAD, first guess at the structure, which DFT may not use (12 atoms): 10 s on 4 vCPUs (Intel Xeon).", "r²SCAN+rVV10 single point (12 atoms, 32 k-points, spin-polarised): 41 s on 4 vCPUs (Intel Xeon).", "r²SCAN+rVV10 single point, 3 runs (12 atoms): from 8 s (100 k-points, light settings) to 15 s (288 k-points) on 16 vCPUs, summing to 35 s.", "r²SCAN+rVV10 relaxation, 2 runs (12 atoms, 6 steps): 18 s (288 k-points) and 28 s (120 k-points) on 16 vCPUs.", "r²SCAN+rVV10 single point with band energies (12 atoms, 120 k-points, bands at 183 k-points): 36 s on 16 vCPUs (Intel Xeon).", "r²SCAN+rVV10 single point with density of states (12 atoms, 60 k-points, 480-point k-mesh for the density of states): 15 s on 16 vCPUs (Intel Xeon).", "r²SCAN+rVV10+SOC single point with density of states (12 atoms, 60 k-points, 480-point k-mesh for the density of states): 95 s on 16 vCPUs (Intel Xeon).", "Together these used 64 vCPU-minutes."]}}